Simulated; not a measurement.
{"formula": "In2Se3", "space_group": "P6_1", "property": "electric field gradients and quadrupole couplings", "method": {"name": "r²SCAN+rVV10", "program": "dft", "known_error": "In our tests on 74 crystals, 83 quadrupole couplings of various elements lay typically 10% from the measured ones, and within 25% four times in five, though small ones can be far off."}, "notes": ["The gradients are for atoms at rest. Vzz is the tensor's principal value of largest size. A coupling is the size of eQVzz/h, for the isotope's tabulated quadrupole moment Q (Stone, IAEA, INDC(NDS)-0833, 2021). A site's number counts its element's sites in the structure's order.", "Spin–orbit coupling is left out, which can move the gradients at and beside In. In our tests it moved some heavy elements' by next to nothing, and Bi's in Bi₂Se₃ by over half.", "The remaining notes are on the crystal's structure and ground state.", "The gap in r²SCAN+rVV10 is typically 20 to 30% too narrow, by our tests."], "caution": "Some of these results are doubtful; see the notes after them.", "values": {"sites": {"In1": {"Vzz_1e21_V_per_m2": 7.21, "asymmetry": 0.48, "Vzz_axis": "towards a neighbouring Se", "isotope": "115In", "quadrupole_coupling_size_MHz": 135, "highest_NQR_line_MHz": 22.0}, "In2": {"Vzz_1e21_V_per_m2": 5.93, "asymmetry": 0.72, "Vzz_axis": "at 89° to its shortest bond (to Se)", "isotope": "115In", "quadrupole_coupling_size_MHz": 111, "highest_NQR_line_MHz": 17.6}, "Se1": {"Vzz_1e21_V_per_m2": -19.1, "asymmetry": 0.58}, "Se2": {"Vzz_1e21_V_per_m2": -10.6, "asymmetry": 0.84}, "Se3": {"Vzz_1e21_V_per_m2": -16.4, "asymmetry": 0.67}}}, "structure": {"cell": {"a": 7.189, "c": 19.353}, "sites": [["In", "6a", 0.0091, 0.3099, 0], ["In", "6a", 0.0175, 0.6713, 0.139], ["Se", "6a", 0.0317, 0.6651, 0.3516], ["Se", "6a", 0.0415, 0.6937, 0.003], ["Se", "6a", 0.0755, 0.3454, 0.1461]], "relaxed_in": "r²SCAN+rVV10", "starting_structure": "a measured one from the Crystallography Open Database"}, "ground_state": {"method": "r²SCAN+rVV10", "program": "dft", "energy_above_hull_meV_per_atom": 0, "magnetic_order": "none"}, "notes_on_the_results": {"notes": ["By Löwdin's projections, In1's p orbital along the axis of Vzz holds 0.51 electrons, and the two across it 0.52 each on average; In2's p orbital along the axis of Vzz holds 0.50 electrons, and the two across it 0.54 each on average. These counts move charge from anions to cations, so they compare only between sites with like neighbours, and to about 0.03 electron. So small an imbalance says little about the gradient.", "Where the asymmetry is near 1, Vzz's sign and axis say little."]}, "run_times": {"this_property": ["r²SCAN+rVV10 single point with electric field gradients (30 atoms, 54 k-points): 18 s on 16 vCPUs (AMD EPYC).", "r²SCAN+rVV10 single point (30 atoms, 54 k-points): 57 s on 16 vCPUs (Intel Xeon).", "Together these used 20 vCPU-minutes."]}}